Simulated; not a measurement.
{"formula": "Cs2VBr2Cl4", "space_group": "I4/mmm", "property": "relaxed structure and formation energy", "method": {"name": "r²SCAN+U+rVV10 (U = 1 eV on V)", "program": "dft", "known_error": "On oxides and halides with a U in our tests, it missed measured formation enthalpies by 0.03 eV per atom and volumes by 2% on average. Its competing phases and elements may have used any of our builds. Put on one zero, their energies agreed within 0.13 meV per atom in nine of ten, but about one magnetic run in fifty ended in another state."}, "notes": ["A learned potential took the relaxation's first steps, and DFT finished it. No distortion of lower symmetry was looked for, except any that an order of spins or orbitals brings, so the crystal may be unstable against one.", "The hull is built from a list of measured and predicted phases of these elements, in the same method. Most of those were relaxed by a learned potential and then loosely by DFT, which in a few left the potential's cell as it was.", "The energies of the metals with a U, and of O₂, F₂ and Cl₂, each have a shift that is fitted to measured formation enthalpies.", "The formation energy is relative to bcc Cs, V's fitted energy, solid Br₂ and Cl₂'s fitted energy.", "Our list of phases has no other structure of this formula, so none was compared.", "In our tests on five chlorides and bromides, the gap in r²SCAN with a U was up to 1.5 eV too narrow.", "r²SCAN+U+rVV10 can choose the wrong magnetic order, or give one to a crystal that really has none.", "A U can give moments to a compound with one d electron that really has none, as it does the metal SrVO₃, and VO₂, whose ions really pair."], "caution": "Some of these results are doubtful; see the notes after them.", "values": {"formation_energy_eV_per_atom": -1.703, "energy_above_hull_meV_per_atom": 14, "band_gap_eV": 0.9, "gap_is_direct": true, "least_direct_gap_eV": 0.9, "density_g_per_cm3": 3.78, "volume_Å3_per_atom": 30.19, "magnetic_order": "ferromagnetic", "kind_of_order_is_decided_in_this_method": false, "net_moment_μB_per_formula_unit": 1.0, "dimensions_of_bonding": 3, "is_polar": false, "nearest_neighbours_Å": {"V–Cl": 2.31, "V–Br": 2.51, "Cs–Cl": 3.63}, "neighbours": {"Cs": "8 Cl at 3.63 Å and 4 Br at 3.67 Å [CsCl₈Br₄ cuboctahedron]", "V": "4 Cl at 2.31 Å and 2 Br at 2.51 Å [VCl₄Br₂ octahedron]", "Br": "1 V at 2.51 Å and 4 Cs at 3.67 Å", "Cl": "1 V at 2.31 Å and 4 Cs at 3.63 Å"}, "lowest_mixture_of_other_formulas": [{"formula": "Cs3V2Cl9", "space_group": "P6_3/mmc", "share_of_atoms": 0.691, "formation_energy_eV_per_atom": -1.935, "structure_is_from": "the Materials Project"}, {"formula": "CsBr3", "space_group": "Pnma", "share_of_atoms": 0.222, "formation_energy_eV_per_atom": -1.102, "structure_is_from": "the Materials Project"}, {"formula": "Cs3V2Br9", "space_group": "P6_3/mmc", "share_of_atoms": 0.086, "formation_energy_eV_per_atom": -1.555, "structure_is_by_analogy": true}], "energy_above_that_mixture_meV_per_atom": 14}, "structure": {"cell": {"a": 7.335, "c": 10.101}, "sites": [["Cs", "4d", 0, 0.5, 0.25], ["V", "2a", 0, 0, 0], ["Br", "4e", 0, 0, 0.2486], ["Cl", "8h", 0.2231, 0.2231, 0]], "relaxed_in": "r²SCAN+U+rVV10 (U = 1 eV on V)", "before_relaxation": {"source": "a calculated one from the Alexandria database", "space_group": "I4/mmm", "cell": {"a": 7.614, "c": 10.548}, "sites": [["Cs", "4d", 0, 0.5, 0.25], ["V", "2a", 0, 0, 0], ["Br", "4e", 0, 0, 0.239], ["Cl", "8h", 0.216, 0.216, 0]]}}, "notes_on_the_results": {"notes": ["The magnetic order is undecided, since the lowest states are too close to rank with confidence. The spins lie 7.2 Å or more apart and hardly couple, so they would be paramagnetic at all but the lowest temperatures.", "The gap depends on the order: in r²SCAN+U+rVV10 and on the same k-points, another state, with opposed spins and no net moment, has a gap that is 0.19 eV wider.", "Occupations of the d shells' natural orbitals, out of 1 for each spin, with U = 1 eV on V: V, majority 0.99, 0.43, 0.42, 0.22, 0.19 and minority 0.36, 0.35, 0.15 × 2, 0.10.", "The electrons with a U may settle in several states, and this is the lowest that a search found in this cell. The orbitals with a U have less symmetry than the starting structure, and the atoms were free to follow.", "The band gap is direct, at the zone-boundary point k = (0, 0, 1). Both edges of the gap belong to the majority spin. Here k is in the reciprocal axes of the conventional cell."]}, "run_times": {"relaxation_and_ground_state": ["The learned potential PET-OMat, first guess at the structure, which DFT may not use (9 atoms): 8 s on 4 vCPUs (AMD EPYC).", "r²SCAN+U+rVV10 single point (9 atoms, 3×3×3 k-mesh, spin-polarised): 43 s on 4 vCPUs (Intel Xeon).", "r²SCAN+U+rVV10 search for the lowest filling of the orbitals, 3 runs (9 atoms, 2×2×2 k-mesh, spin-polarised, light settings): 21 s to 4.4 min each on 4 vCPUs (Intel Xeon), summing to 6.5 min.", "r²SCAN+U+rVV10 single point, 10 runs (9 atoms): from 8 s (4×4×4 k-mesh, light settings) to 20 s (45 k-points, spin-polarised) on 4 vCPUs (Intel Xeon), summing to 2.6 min.", "r²SCAN+U+rVV10 single point, 4 runs (spin-polarised): from 5 s (18 atoms, 36 k-points, light settings) to 12 s (18 atoms, 32 k-points, light settings) on 16 vCPUs, summing to 41 s.", "r²SCAN+U+rVV10 relaxation (9 atoms, 3×3×3 k-mesh, spin-polarised, 5 steps): 32 s on 4 vCPUs (Intel Xeon).", "r²SCAN+U+rVV10 relaxation, 5 runs (spin-polarised): from 8 s (9 atoms, 4×4×4 k-mesh, 2 steps) to 30 s (18 atoms, 72 k-points, 2 steps) on 16 vCPUs (Intel Xeon), summing to 85 s.", "r²SCAN+U+rVV10 single point with band energies, 2 runs (9 atoms, 144 k-points, spin-polarised): 10 s (bands at 4 k-points) and 25 s (bands at 95 k-points) on 16 vCPUs (Intel Xeon).", "Together these used 85 vCPU-minutes."]}}